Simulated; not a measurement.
{"step": "AlClF* → AlCl* + F*", "face": "CoAl(110)", "about": "Part of a network of reactions for the thermal atomic layer deposition of CoAl on itself. The slab was cut from the crystal at rev-vdW-DF2's lattice (a = 2.839 Å), and is 6.2 Å thick, with its lowest 50% of atoms held and Al and Co outermost. It's the face that NiAl and RhAl have lowest in rev-vdW-DF2, and its surface energy is 5% above that of CoAl's own lowest, (210), at the middle of the film's range of chemical potentials. In rev-vdW-DF2's tests of this slab with Cl, CO and an adatom, a finer k-mesh than the energies' moved an energy of adsorption by up to 0.02 eV (0.8%), a wider cell (where the site was the same) by 0.006 eV (0.3%), and more held layers by 0.04 eV (1.9%), where the percentages are of those energies' mean size. The clean slab has no moment in rev-vdW-DF2, but r²SCAN+rVV10 has a magnetic state that is 41 meV an atom lower, which isn't used.", "method": "Plane-wave PAW DFT in our DFT code. rev-vdW-DF2 made the structures and vibrations, from starts that learned potentials proposed, and r²SCAN+rVV10, optB88-vdW and RPBE are single points on those structures. optB88-vdW is close kin to rev-vdW-DF2, so their agreement shows little, and RPBE has no dispersion, so it binds large fragments too weakly. A star marks what is adsorbed. Each fragment is alone in its cell on a clean face, where a film that grows is crowded and rough. Energies are electronic, with no zero-point energy unless they say so. The slab is Al32Co32, with its lowest 32 atoms held, in a cell of 0.91 nm² by 22.5 Å, with a dipole correction. Its k-mesh is 2×2 shifted for structures and 3×3 shifted for energies, which are extrapolated from a Gaussian smearing of 0.2 eV. Each energy had a search for lower electronic states. rev-vdW-DF2's also tested for a magnet, and the other methods have spin only where it found one. Wavenumbers are with the slab held still, so by the reduced mass the stretch of a bond to one of its atoms is too low, by up to about half where that atom is much the lighter. Reactants and products are each at their lowest found, and apart, from runs that aren't among those timed here. Atoms count as bonded within 1.22 times the sum of their covalent radii plus 0.1 Å, and hollows of different stacking aren't told apart.", "search": "The learned potential PET-MAD began 18 scans and 40 guesses with the bonds half made, and refined the lowest, which it also tried at 24 other places. Another learned potential climbed from 32 copies of the lowest tops. DFT tried 3 of the lowest paths, and a lower one may exist. Moves between sites and conformers are taken to be faster than the step. One calculator jumped between all these structures, which is the likely cause of any warning on its trajectory's energy.", "known_errors": ["Against 15 barriers of small molecules on Ru, Rh, Ir and NiAl, derived from measurements (three are those of functionals that match molecular beams, one of them RPBE), the mean absolute error was 0.41 eV (46% of the mean size) in rev-vdW-DF2, 0.50 (55%) in r²SCAN+rVV10, 0.35 (39%) in optB88-vdW and 0.16 (18%) in RPBE. On average rev-vdW-DF2 put the 7 from the gas 0.56 eV (77%) too low, the 5 splittings on the surface 0.29 eV (31%) too low and the 3 recombinations 0.28 eV (22%) too high. In rev-vdW-DF2, 29 differences between them of over 0.2 eV (0.87 on average) were 58% off, and 86% had the right sign. So rev-vdW-DF2 missed our pass mark (0.2 eV and 25%, with differences under 50% off and 85% right in sign). RPBE met it. Trends between faces are barely tested. No measured case had a halogen, a precursor or a large ligand, or was on Mo or a silicide.", "In all 26 whole reactions that were checked against tabulated enthalpies (of metal halides, carbonyls and RuO₄), all four methods put the way from the gaseous precursor to the film too far uphill, by a mean 1.6 to 1.9 eV a molecule (47% to 57% of the mean size). Their spread doesn't show this error, and how it's shared among the steps is unknown.", "A random 162 steps were searched again on PET-MAD alone, about three times as hard and from another seed. In rev-vdW-DF2 its top was over 0.1 eV lower (about 14% of a typical barrier) in 24, and that much higher in 11. Only 10 of the lower ones were converged saddles that lead to the products, and those were at most 0.5 eV lower.", "As a test of the program alone, VASP made r²SCAN+rVV10 single points on the same structures for 1099 steps of smaller fragments without spin. Its barriers differed from our DFT code's by a mean 0.004 eV (0.6% of their mean size), and by at most 0.03."], "outcome": "The top is a saddle that was converged on DFT's forces, with a negative curvature along its mode. DFT relaxations from its two sides gave the structures before and after it. Those could stop at 0.05 eV/Å, so either may be a shelf and no true minimum.", "top_above_the_reactants_eV": {"rev-vdW-DF2": 0.67, "r²SCAN+rVV10": 0.71, "optB88-vdW": 0.64, "RPBE": 0.63, "range": "0.08 eV, 12% of their mean size (0.07 eV without RPBE)"}, "reaction_energy_eV": {"rev-vdW-DF2": 0.55, "r²SCAN+rVV10": 0.53, "optB88-vdW": 0.52, "RPBE": 0.53, "range": "0.03 eV, 6% of their mean size (0.03 eV without RPBE)", "signs": "agree"}, "rates": {"about": "By transition-state theory, at kT/h over the highest in free energy of the top and the two sides, with no tunnelling, diffusion or count of equivalent paths. Where two fragments meet, a constant is per site, and is to be multiplied by both coverages. The adsorbate's atoms vibrate harmonically on a rigid slab, with imaginary modes and those under 50 cm⁻¹ raised to that, which understates the entropy of what is loosely bound.", "°C": [200, 300, 400], "forward": {"rev-vdW-DF2_zero_point_change_to_the_top_eV": -0.02, "rev-vdW-DF2_prefactor_over_the_top_at_300_°C_per_s": "4.0e+12", "log10_rate_constant_per_s": {"rev-vdW-DF2": [5.7, 6.9, 7.8], "r²SCAN+rVV10": [5.2, 6.5, 7.4], "optB88-vdW": [6.0, 7.2, 8.0], "RPBE": [6.1, 7.2, 8.0], "range": [0.9, 0.7, 0.6], "range_without_RPBE": [0.8, 0.7, 0.6]}}, "backward": {"rev-vdW-DF2_zero_point_change_to_the_top_eV": -0.01, "rev-vdW-DF2_prefactor_over_the_top_at_300_°C_per_s": "4.8e+12", "log10_rate_constant_per_s": {"rev-vdW-DF2": [11.5, 11.7, 11.9], "r²SCAN+rVV10": [10.8, 11.2, 11.4], "optB88-vdW": [11.6, 11.8, 11.9], "RPBE": [11.7, 11.9, 12.0], "range": [0.9, 0.7, 0.6], "range_without_RPBE": [0.8, 0.6, 0.5]}}}, "in_rev-vdW-DF2": {"apart": {"AlClF*": "Al to 2 Al and 1 Co; Cl to 1 Co", "AlCl*": "Al to 2 Al and 2 Co", "F*": "F to 1 Al and 1 Co"}, "along_the_path": {"before": {"eV_against_the_top_on_the_structures_mesh": -0.65, "parting_Al1–F3_Å": 1.79, "bonded": "Al to 2 Al and 2 Co; F to 1 Al"}, "top": {"eV_against_the_top_on_the_structures_mesh": 0.0, "parting_Al1–F3_Å": 2.69, "bonded": "Al to 2 Al and 2 Co; F to 1 Al"}, "after": {"eV_against_the_top_on_the_structures_mesh": -0.05, "parting_Al1–F3_Å": 3.11, "bonded": "Al to 2 Al and 2 Co; F to 1 Al and 1 Co"}}, "at_the_top": {"bonds_to_the_slab_Å": {"Al1–Co(s)": [2.35, 2.4], "Al1–Al(s)": [2.7, 2.79], "F3–Al(s)": [1.78]}, "own_bonds_Å": {"Al1–Cl2": 2.1}, "bader_charge_e": -0.06, "bader_charges_e": {"Al1": 1.62, "Cl2": -0.8, "F3": -0.88}, "work_function_eV": {"clean": 5.0, "with_it": 5.53}, "d_band_centre_of_the_bonded_atoms_when_clean_eV": -0.72, "largest_move_of_a_slab_atom_Å": 0.12, "wavenumbers_cm-1": "136i 48 49 91 131 184 192 451 565", "structure_Å": "Al1 0.00 0.00 1.75; Cl2 0.15 -0.10 3.84; F3 -2.35 1.28 1.57; Al(s) -1.58 1.26 -0.03; Al(s) 1.77 -1.15 -0.07; Co(s) 0.88 1.18 -0.14; Co(s) -0.72 -1.10 -0.19"}}, "run_times": ["a search for a fragment's poses with the learned potential PET-MAD (67 atoms): 459 s on 16 vCPUs (Intel Xeon).", "a search for a step's saddles with the learned potential PET-MAD (67 atoms): 542 s on 16 vCPUs (Intel Xeon).", "rev-vdW-DF2 search for a saddle and its ends in our DFT code, with the learned potential PET-MAD choosing the steps (67 atoms): 309 s on 16 vCPUs (AMD EPYC).", "rev-vdW-DF2 relaxation of a slab in our DFT code (64 atoms): 17 s on 16 vCPUs (AMD EPYC).", "rev-vdW-DF2 single point on a slab in our DFT code, with a search for lower electronic states, 3 runs (64 to 67 atoms): 11 to 306 s each on 16 vCPUs (AMD EPYC).", "r²SCAN+rVV10 single point on a slab in our DFT code, with a search for lower electronic states, 2 runs (64 to 67 atoms): 62 to 131 s each on 16 vCPUs (AMD EPYC).", "optB88-vdW single point on a slab in our DFT code, with a search for lower electronic states, 2 runs (64 to 67 atoms): 23 to 37 s each on 16 vCPUs (AMD EPYC, Intel Xeon).", "RPBE single point on a slab in our DFT code, with a search for lower electronic states, 2 runs (64 to 67 atoms): 15 to 39 s each on 16 vCPUs (AMD EPYC).", "searches for saddles and their ends with a learned potential, and not DFT (67 atoms): 11 s on one shared H100.", "rev-vdW-DF2 force constants of an adsorbate by finite differences in our DFT code (67 atoms): 122 s on 16 vCPUs (AMD EPYC)."]}